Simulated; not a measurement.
{"formula": "CuV4Se8", "space_group": "F-43m", "property": "magnetic moments under pressure", "method": {"name": "r²SCAN, from cells of slightly less and more volume with the shape and atoms relaxed, at 0 K", "program": "dft", "known_error": "In our tests of r²SCAN on three strongly magnetic metals, the net moment's fall with pressure was within 12% of the measured one in two of them, but three times too small in YFe₂, and in 29 crystals whose d ln m/d ln V was 1 or more, another meta-GGA found no magnetic order in half, and typically differed by a factor of two in the rest."}, "notes": ["The remaining notes are on the crystal's structure and ground state.", "Without a U, r²SCAN can turn an insulating sulfide or selenide with moments into a metal, as r²SCAN did GaV₄S₈ in our tests, though most such metals had no gap in HSE06 either.", "r²SCAN can give a metal moments that are too large, or that the real one lacks, and can choose the wrong order."], "structure": {"cell": {"a": 10.181}, "sites": [["Cu", "4a", 0, 0, 0], ["V", "16e", 0.3892, 0.3892, 0.3892], ["Se", "16e", 0.1342, 0.1342, 0.1342], ["Se", "16e", 0.6285, 0.6285, 0.6285]], "relaxed_in": "r²SCAN", "starting_structure": "a calculated one from the Alexandria database"}, "values": {"log_moment_slope_with_log_volume": 0.56, "hydrostatic_bulk_modulus_GPa": 65.9}, "ground_state": {"method": "r²SCAN", "program": "dft", "energy_above_hull_meV_per_atom": 9, "magnetic_order": "ferromagnetic"}, "notes_on_the_results": {"notes": ["With 2% less and more volume (steps of 0.02 in ln V), and the shape and atoms relaxed, in the same magnetic order, the pressure changes by +1.38 and −1.25 GPa, which is a bulk modulus of 65.9 GPa.", "The integral of the spin density's size, which is 0.66 μB per atom, changes by −1.12% when squeezed and by +1.13% when stretched, so d ln m/d ln V is 0.56. The net moment changes by −0.004 and +0.003 μB per formula unit."]}, "run_times": {"this_property": ["r²SCAN relaxation in a fixed cell, 3 runs (13 atoms, 7×7×7 k-mesh, spin-polarised): from 33 s (4 steps) to 45 s (3 steps) on 16 vCPUs (Intel Xeon), summing to 1.9 min."]}}